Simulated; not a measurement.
{"formula": "Zr2Ni3Si4", "space_group": "Cmce", "property": "Bader charges", "method": {"name": "r²SCAN, with Bader's analysis of the density", "program": "our DFT code", "known_error": "In our tests on over 100 crystals, our DFT code's and VASP's mean charges of an element differed by 0.01 e in the median, and by about 0.3 e at most, in perchlorates, where our DFT code's match a calculation with all the electrons."}, "notes": ["Sites are numbered by element in the order of the structure's list, and are given only where an element's atoms differ by 0.05 e or more.", "A Bader charge is not an oxidation state: in a salt it's usually smaller, and in an alloy it also counts how the atoms share the space.", "Our own script averages the atoms' charges, and gives any maximum of the density on a bond between two like atoms of a non-metal or metalloid to those atoms.", "Electrons between the atoms, as in an electride, count as an atom's unless the density has a maximum there."], "structure": {"cell": {"a": 5.179, "b": 13.696, "c": 6.864}, "sites": [["Zr", "8f", 0, 0.1044, 0.4019], ["Ni", "4a", 0, 0, 0], ["Ni", "8e", 0.25, 0.2721, 0.25], ["Si", "8e", 0.25, 0.4381, 0.25], ["Si", "8f", 0, 0.1823, 0.0216]], "relaxed_in": "r²SCAN", "starting_structure": "a calculated one from the Materials Project"}, "values": {"mean_charges_e": {"Zr": 1.5, "Ni": -0.7, "Si": -0.23}, "charges_of_unlike_sites_e": {"Ni1": -0.76, "Ni2": -0.67, "Si1": -0.31, "Si2": -0.14}, "mean_basin_volumes_Å3": {"Zr": 13.3, "Ni": 12.8, "Si": 14.1}}, "ground_state": {"method": "r²SCAN", "program": "our DFT code", "energy_above_hull_meV_per_atom": 9, "magnetic_order": "none"}, "run_times": {"this_property": ["Our DFT code, r²SCAN single point with Bader charges (18 atoms, 360 k-points): 25 s on 16 vCPUs (AMD EPYC)."]}}